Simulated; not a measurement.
{"formula": "Sc3Co4P4", "space_group": "Immm", "property": "magnetic ground state among collinear orders", "method": {"name": "r²SCAN", "program": "dft", "known_error": "On metals of V to Ni other than oxides and halides in our tests, it told rightly whether a magnet has a net moment or is an antiferromagnet in 82 of 96, made strong magnets' net moments 14% too large on average, and gave moments to 13 of 22 that have no magnetic order. Its competing phases and elements may have used one too. Put on one zero, their energies agreed within 0.13 meV per atom in nine of ten, but about one magnetic run in fifty ended in another state."}, "notes": ["The moments are spins alone, and a site's is that within a sphere whose radius is about 0.4 of its atom's shortest bond.", "r²SCAN puts the magnetic metals Cr, Fe and Co too low in energy beside many of their compounds, so one that has been made can seem unstable, most of all where that element is among its competing phases.", "Plain r²SCAN's moments in the antiferromagnetic metals that we tested were about right where the measured ones are large, but 1 to 2 μB too high where those are about 2 μB or less. Plain r²SCAN also gives moments, small or large, to many metals that have no magnetic order."], "caution": "Some of these results are doubtful; see the notes after them.", "values": {"magnetic_order": "antiferromagnetic", "kind_of_order_is_decided_in_this_method": true, "net_moment_μB_per_formula_unit": 0.0, "site_moments_μB": {"Co": [0.54, -0.54]}, "list_of_orders": [{"order": "the ground state's order (spins opposed in all of the Co–Co pairs at 2.55 Å, none at 2.64 Å, all at 3.84 Å and none at 4.30 Å)", "energy_meV_per_magnetic_atom": -6.2}, {"order": "spins opposed in all of the Co–Co pairs at 2.55 Å, none at 2.64 Å, all at 3.84 Å and all at 4.30 Å", "energy_meV_per_magnetic_atom": -3.6}, {"order": "no moments", "energy_meV_per_magnetic_atom": 0}]}, "structure": {"cell": {"a": 3.693, "b": 6.39, "c": 12.19}, "sites": [["Sc", "2a", 0, 0, 0], ["Sc", "4j", 0.5, 0, 0.3761], ["Co", "8l", 0, 0.3004, 0.323], ["P", "4h", 0, 0.2067, 0.5], ["P", "4i", 0, 0, 0.2192]], "relaxed_in": "r²SCAN", "starting_structure": "a calculated one from the Open Quantum Materials Database"}, "ground_state": {"method": "r²SCAN", "program": "dft", "energy_above_hull_meV_per_atom": 34}, "notes_on_the_results": {"notes": ["By their coarse meshes of k-points, the list's energies can be several meV off.", "Spins are opposed in all of the Co–Co pairs at 2.55 Å and in none at 2.64 Å. DFT often gives a metal weak moments that the real one lacks, so this one's may not be real.", "This is the lowest state found from 19 collinear starts. The list's distances and energies, per Co, are from rougher runs with fewer k-points, on the structure relaxed from parallel spins. With the two compared states relaxed and with the full k-points, this state lies 7.7 meV per Co below the state without moments."]}}